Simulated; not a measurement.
{"material": "amorphous B₀.₅Zr₀.₅O₁.₀₇N₀.₄₆ on 4H-SiC", "family": "amorphous insulators on GaN and silicon carbide", "design": {"channel": "4H-SiC", "host": "Zr", "guest": "B", "share": 0.5, "nitrogen": 0.3}, "what": "band alignment of amorphous B₀.₅Zr₀.₅O₁.₀₇N₀.₄₆ on 4H-SiC(0001)", "method": "The line-up is the mean of 10 stacks in r²SCAN, and the insulator's edges are the median of 6 vibrating cells in dielectric-dependent PBE0. All were quenched with the learned potential PET-MAD. The channel's edges are HSE06's, with spin–orbit coupling. The code is our DFT code, but for the channel's lattice and spin–orbit shift and the permittivity, which are VASP's. The interfaces are abrupt, with no interlayer. A stack has a gap if r²SCAN gives it over 0.3 eV at its one k-point. The others are averaged in, and the barriers are unsound if they are the majority. The optical permittivity is from r²SCAN in VASP.", "check_against_measurements": {"summary": "Barriers for holes were compared with 18 photoemission values from three groups, mostly of simple oxides on GaN. A change of insulator within one group's values was 0.63 eV off, against 1.03 eV for predicting no change, but among the metal oxides alone it was hardly better than predicting no change. Barriers for electrons failed the same check (1.6 eV off, no better than no change), and oxynitrides, the interface's own dipole and the other properties are unchecked.", "properties": {"barrier for holes": {"bar": "missed, with an error in a change of 0.63 eV, where 0.5 was allowed and predicting no change gives 1.03", "least_change_taken_as_resolved": "0.65 eV"}}, "failed": {"barrier for electrons": "an error in a change of 1.63 eV, against a bar of 0.50 and 1.60 for predicting no change"}}, "known_limit": "Against 12 measured cases on GaN and SiC, ten of this method's conduction edges were within about 0.8 eV, as often high as low. MgO's was about 3 eV too low, and that of an oxide of Al and Ti 1.5 eV too high. So a change in the barrier for electrons between insulators was no better than predicting none.", "caveats": ["By our own rule, a cell is partly crystallised if its cations' strongest Bragg peak is over half a perfect crystal's. Glassy ones have 0.15 to 0.4 of it, and some lie between.", "The hybrid's gaps of these glasses can miss those of real films by about 2 eV either way. Silica's is 9.9 eV against a measured 8.9 (Afanas'ev and Stesmans, 2000), and MgO's barriers on GaN are 2.3 eV for holes and 0.1 for electrons, against a measured 1.2 and 2.8 (Supardan and colleagues, 2019)."], "percent_of_stacks_with_a_gap": 100.0, "channel_gap_ev": 3.137, "values": {"electron_barrier_ev": 0.446, "hole_barrier_ev": 1.387, "insulator_gap_ev": 4.969, "density_g_cm3": 3.903, "optical_permittivity": 4.044}, "standard_errors_of_sampling": {"electron_barrier_ev": 0.106, "hole_barrier_ev": 0.12, "insulator_gap_ev": 0.111, "density_g_cm3": 0.058, "optical_permittivity": 0.078}, "partly_crystallised_but_counted_with_the_rest": {"stacks": "0 of 10", "cells_of_the_glass": "0 of 6"}, "definitions": "The barrier for holes is the channel's valence edge less the insulator's, and that for electrons is the insulator's conduction edge less the channel's. By our own rule, the glass's valence edge passes over one filled level for every 20 anions, which in oxides usually puts it 0.2 to 0.7 eV under the highest, and with nitrogen can put it further. Its conduction edge passes over up to as many empty levels that are spread over fewer than ten atoms.", "run_times": ["r²SCAN and HSE06 on the channel's crystal in our DFT code (8 atoms): 8 s on 16 vCPUs (Intel Xeon).", "melt, quench and vibrations of the glass with PET-MAD, 6 runs (116 atoms): 2,058 to 3,428 s each on 4 vCPUs (AMD EPYC).", "r²SCAN relaxation of the glass in our DFT code, 6 runs (116 atoms): 168 to 558 s each on 16 vCPUs (AMD EPYC, Intel Xeon).", "levels of the glass in our DFT code, once with HSE06 and twice with dielectric-dependent PBE0, 6 runs (116 atoms): 211 to 579 s each on 16 vCPUs (AMD EPYC, Intel Xeon).", "melt and quench of the insulator on the channel with PET-MAD, 10 runs (289 atoms): 886 to 1,670 s each on 16 vCPUs (AMD EPYC, Intel Xeon).", "r²SCAN relaxation of the stack in our DFT code, 10 runs (385 atoms): 208 to 680 s each on 16 vCPUs (AMD EPYC, Intel Xeon)."]}